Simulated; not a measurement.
{"material": "amorphous Zr₆₅Ta₂₉Hf₆ oxide", "nominal_atomic_percent": {"Hf": 1.91, "O": 68.2, "Ta": 9.22, "Zr": 20.67}, "how_its_cells_were_made": "The learned potential PET-MAD-S 1.6 cooled 6 melts of about 101 atoms (starting temperature 4000 to 4400 K) at 88 to 97 K/ps, with its pressure corrected to DFT's, to 45% of their starting temperature, and then to 300 K in a few ps. VASP, in r²SCAN+rVV10 without spin, then relaxed each glass's atoms and volume at 0 K. Springs kept the hot anions from pairing. So fast a quench leaves more disorder than a real glass has, and the composition may really crystallise or unmix.", "cell": "Number 6 of 6. One cell's values scatter about the glass's.", "atoms_in_the_cell": {"Hf": 1, "O": 69, "Ta": 10, "Zr": 21}, "structure": {"method": "A learned potential's quench, last relaxed in r²SCAN+rVV10 by our DFT code.", "cubic_cell_side_angstrom": 10.845, "positions_angstrom": {"Hf": [[10.23, 1.36, 1.58]], "O": [[8.45, 10.49, 8.28], [7.48, 4.34, 10.14], [4.37, 9.74, 6.35], [3.02, 3.23, 10.0], [10.07, 6.04, 10.21], [7.83, 10.03, 3.97], [3.33, 3.46, 2.69], [2.17, 6.46, 5.17], [10.36, 0.99, 3.59], [2.09, 9.15, 9.04], [2.18, 5.13, 1.21], [5.43, 3.32, 8.64], [9.14, 2.66, 0.21], [8.3, 0.62, 1.89], [10.39, 2.96, 8.26], [4.7, 9.09, 9.1], [0.4, 6.31, 7.0], [8.36, 9.17, 10.83], [9.04, 2.93, 2.66], [0.12, 6.35, 2.67], [1.43, 4.02, 4.52], [4.54, 2.11, 5.78], [5.57, 4.27, 1.29], [6.91, 5.59, 3.94], [9.52, 8.32, 2.4], [0.98, 9.25, 3.95], [8.84, 2.31, 5.35], [1.0, 1.56, 0.17], [10.51, 8.81, 9.37], [6.13, 2.08, 0.53], [5.5, 0.97, 3.1], [2.65, 0.93, 4.56], [4.07, 9.43, 3.79], [1.55, 9.65, 6.42], [7.1, 7.56, 8.81], [9.77, 10.56, 5.96], [7.99, 5.25, 1.64], [2.04, 3.86, 7.47], [8.81, 7.56, 4.86], [4.45, 5.79, 3.47], [5.84, 9.82, 0.97], [1.88, 6.36, 9.07], [6.65, 0.89, 5.59], [6.88, 9.12, 6.55], [4.8, 7.26, 5.52], [2.49, 1.36, 7.28], [2.94, 7.79, 7.16], [0.17, 10.2, 1.37], [8.64, 5.02, 7.92], [6.9, 6.38, 6.56], [7.8, 2.15, 7.88], [6.34, 4.0, 6.42], [0.7, 3.99, 10.43], [4.76, 6.0, 7.99], [3.85, 4.6, 5.68], [2.9, 9.69, 0.73], [2.93, 0.64, 9.62], [5.14, 0.85, 8.2], [7.12, 7.63, 2.42], [0.7, 2.88, 2.27], [0.46, 2.03, 5.85], [9.57, 5.07, 4.68], [9.44, 8.15, 7.18], [4.7, 7.17, 0.7], [2.36, 7.5, 2.9], [0.28, 0.56, 8.7], [6.73, 3.0, 2.98], [3.61, 1.75, 1.0], [1.11, 7.8, 0.5]], "Ta": [[5.61, 5.53, 5.28], [2.1, 3.12, 0.99], [7.61, 3.44, 1.18], [1.05, 6.02, 10.65], [4.47, 8.93, 0.15], [4.96, 2.55, 2.16], [8.59, 8.83, 9.02], [8.41, 9.25, 5.61], [6.09, 2.11, 7.05], [0.63, 8.27, 2.32]], "Zr": [[9.33, 6.14, 6.41], [4.64, 0.2, 4.74], [2.75, 5.75, 7.08], [6.57, 5.06, 8.33], [7.73, 9.48, 1.81], [1.46, 2.32, 8.83], [5.82, 6.13, 2.07], [4.6, 1.94, 9.9], [0.81, 8.18, 7.78], [9.5, 4.17, 9.61], [10.41, 3.19, 4.28], [8.88, 6.44, 3.09], [3.22, 10.38, 7.89], [2.91, 8.36, 4.98], [9.53, 1.29, 7.39], [2.61, 2.8, 5.77], [2.39, 5.49, 3.39], [0.81, 0.17, 4.97], [5.42, 7.96, 7.42], [7.83, 1.39, 3.86], [1.19, 10.29, 10.43]]}}, "density": {"method": "The volume that VASP's r²SCAN+rVV10 gave after the learned potential's quench.", "known_error": "It was 4% from the measured density (root mean square) in 45 oxide glasses and dense films.", "g_per_cm3": 6.52}, "thermal_conductivity": {"method": "Calculated by the harmonic theory of Allen and Feldman, in r²SCAN+rVV10 without spin, by our plane-wave PAW DFT code. That relaxed the cell's atoms again at its volume, to 0.003 eV/Å, and found its force constants by perturbation theory, at 500 eV and Γ. They were interpolated to 4×4×4 wavevectors, with the long-ranged forces of the Born charges. A mode's diffusivity sums its couplings to the others by the heat flux, and we gave that sum's delta function a Gaussian's standard deviation of 1.1 meV, which is four spacings of the lower half of the modes. The modes have Bose–Einstein statistics, and the structure is frozen at every temperature. Anharmonicity, the long free paths of sound waves, any electrons' heat and a film's interfaces are left out.", "known_error": "It usually reads low, and it failed its check on films. For about 55 bulk oxide glasses at room temperature, it gave a median 0.8 of the measured value, and 0.65 to 1.1 for eight in ten. About a quarter of those were measured as diffusivities, which we multiplied by our own heat capacities. For 19 oxide and nitride films the median was 0.8 too, but that range was 0.5 to 1.6, and it predicted the changes between one laboratory's films no better than assuming none. In–Zn and In–Ga–Zn oxides read 0.45 to 0.75, and no oxide of Hf or Zr could be checked. Other temperatures are nearly unchecked, and the cold values can be much lower still, as Si₃N₄'s was at 100 K.", "at_300_k_w_per_m_k": 0.861, "along_x_y_and_z_at_300_k_w_per_m_k": [0.857, 0.917, 0.811], "by_temperature_w_per_m_k": {"100 K": 0.404, "150 K": 0.577, "200 K": 0.704, "250 K": 0.796, "300 K": 0.861, "400 K": 0.944, "500 K": 0.99, "600 K": 1.02}}, "dielectric_response": {"method": "Perturbation theory in r²SCAN+rVV10 by our DFT code, on a shifted 2×2×2 mesh, with the ions' part from the harmonic modes at Γ. One soft mode can dominate that part in a cell.", "known_error": "These weren't themselves checked against measurements. In 356 oxide cells both constants were a median 2% above those of a method in VASP, whose static constant erred by about 25% against measured oxides. That one was 1.6 to 1.8 times too high for five of nine films with much La or Zr, and only 0.4 to 0.6 of the four highest measured constants, those of Nb₂O₅, SrTa₂O₆, LaLuO₃ and a bismuth borate.", "electronic_dielectric_constant": 4.62, "static_dielectric_constant": 20.8, "mean_born_charges_e": {"Hf": 5.06, "O": -2.51, "Ta": 5.72, "Zr": 5.27}}, "run_times": ["r²SCAN+rVV10 relaxation, perturbation theory with a field and Allen–Feldman sums in our DFT code (101 atoms): 593 s on 16 vCPUs (AMD EPYC)."]}